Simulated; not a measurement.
{"formula": "Na3Sr2US6", "space_group": "C2/m", "property": "altermagnetism and spin splitting", "method": {"name": "r²SCAN+rVV10", "program": "dft", "known_error": "Its classing of a given order agreed with a second analysis for all 137 antiferromagnets in our tests, so it is as sure as the calculated order and structure."}, "notes": ["In the calculated order, spins are opposed in all of the U–U pairs at 6.96 Å and in none at 7.18 Å. The real crystal's pattern can be another.", "The values leave out spin–orbit coupling.", "The remaining notes are on the crystal's structure and ground state.", "A partly filled 5f shell has several states in r²SCAN, and a calculation can end in one that is up to 0.1 eV per atom above the lowest, with another gap and another ranking of the magnetic orders.", "The moments on uranium are the spins alone, without the orbital moment, which opposes the spin and is usually as large or larger. The real moments on uranium, and their order, may be quite different, or they may vanish.", "r²SCAN puts the filled 5f levels of uranium too high and the empty ones too low, so the real gap may be much wider than r²SCAN's.", "With spin–orbit coupling a gap in r²SCAN+rVV10 is usually too narrow, so it needn't be nearer the real one than the gap without.", "r²SCAN+rVV10 can choose the wrong magnetic order, or give one to a crystal that really has none."], "values": {"is_altermagnet": false, "largest_spin_moment_within_a_sphere_μB": 1.2}, "structure": {"cell": {"a": 7.184, "b": 12.439, "c": 6.955, "beta": 110.47}, "sites": [["Na", "2a", 0, 0, 0], ["Na", "4g", 0, 0.3334, 0], ["Sr", "4h", 0, 0.167, 0.5], ["U", "2d", 0, 0.5, 0.5], ["S", "4i", 0.2775, 0, 0.7299], ["S", "8j", 0.2305, 0.3491, 0.7379]], "relaxed_in": "r²SCAN+rVV10", "starting_structure": "a calculated one from the Alexandria database"}, "ground_state": {"method": "r²SCAN+rVV10", "program": "dft", "energy_above_hull_meV_per_atom": 0, "magnetic_order": "antiferromagnetic"}, "notes_on_the_results": {"notes": ["It isn't an altermagnet, since a translation takes one spin's atoms to the other's, which makes the two spins' bands the same at every k-point. None of the orders that were searched is one."]}}